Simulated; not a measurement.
{"formula": "MgCdTe2", "space_group": "P3m1", "property": "infrared spectrum", "method": {"name": "r²SCAN+rVV10, from the harmonic vibrations at Γ and the Born charges, with the response to a field in r²SCAN", "program": "dft", "known_error": "In our tests of r²SCAN on 200 measured infrared and Raman lines of 41 crystals, half of the frequencies were within 1.6% and nine in ten within 7%, soft ones worst, but no intensity was compared with a measurement."}, "notes": ["By symmetry, the optical modes are 3A1 + 3E, seen in both Raman and infrared spectra.", "Only a few kinds of bond are examined in naming a mode's motion, so it may also stretch others.", "The lines are at their harmonic, transverse frequencies. Stability away from Γ wasn't calculated. Intensities are areas, averaged over directions and for a mole of the formula as it's written. A relative one has the largest as 100. Brackets give the direction of the field that is absorbed. Only the main shares of the kinetic energy are given.", "The values leave out spin–orbit coupling.", "The remaining notes are on the crystal's structure and ground state.", "The gap in r²SCAN+rVV10 is typically 20 to 30% too narrow, by our tests.", "With spin–orbit coupling a gap in r²SCAN+rVV10 is usually too narrow, so it needn't be nearer the real one than the gap without."], "caution": "Some of these results are doubtful; see the notes after them.", "values": {"infrared_active_lines": 6, "strongest_line_cm-1": 221, "its_intensity_km_per_mol": 572, "total_intensity_km_per_mol": 1277, "highest_polar_longitudinal_frequency_cm-1": 260, "lines": [{"frequency_cm-1": 21, "symmetry": "E (⊥ c)", "relative_intensity": 7, "raman_active": true, "kinetic_energy": "Te 74%"}, {"frequency_cm-1": 103, "symmetry": "A1 (∥ c)", "relative_intensity": 18, "raman_active": true, "kinetic_energy": "Te 78%"}, {"frequency_cm-1": 104, "symmetry": "E (⊥ c)", "relative_intensity": 51, "raman_active": true, "kinetic_energy": "Cd 57%, Te 42%", "motion": "stretches Cd–Te"}, {"frequency_cm-1": 165, "symmetry": "A1 (∥ c)", "relative_intensity": 17, "raman_active": true, "kinetic_energy": "Cd 50%, Te 50%", "motion": "stretches Cd–Te"}, {"frequency_cm-1": 203, "symmetry": "A1 (∥ c)", "relative_intensity": 29, "raman_active": true, "kinetic_energy": "Mg 86%", "motion": "stretches Mg–Te"}, {"frequency_cm-1": 221, "symmetry": "E (⊥ c)", "relative_intensity": 100, "raman_active": true, "kinetic_energy": "Mg 81%, Te 19%", "motion": "stretches Mg–Te"}]}, "structure": {"cell": {"a": 4.405, "c": 7.344}, "sites": [["Mg", "1a", 0, 0, 0], ["Cd", "1b", "1/3", "2/3", 0.4666], ["Te", "1b", "1/3", "2/3", 0.841], ["Te", "1c", "2/3", "1/3", 0.2866]], "relaxed_in": "r²SCAN+rVV10", "starting_structure": "a calculated one from the Alexandria database"}, "ground_state": {"method": "r²SCAN+rVV10", "program": "dft", "energy_above_hull_meV_per_atom": 77, "magnetic_order": "none"}, "notes_on_the_results": {"notes": ["The Born charges, as means over directions and each element's atoms, are 2.62 for Mg, 2.36 for Cd and −2.49 for Te. A line's dipole needn't follow from the mean Born charges, since their principal values run from −3.20 to −1.82 for Te.", "The polar mode at 21 cm⁻¹ is so soft that a small error in the forces would move it far.", "In this method a strain lowers the structure's energy, so it is mechanically unstable, and these values are for it undistorted.", "The remaining notes are on the crystal's structure and ground state.", "Another structure of this formula, one from the Materials Project in space group R3m, lies 75 meV per atom below the crystal."]}, "run_times": {"this_property": ["r²SCAN+rVV10 finite-difference Γ-point phonons with their ground state (4 atoms, 144 k-points): 17 s on 16 vCPUs (AMD EPYC).", "r²SCAN DFPT permittivity and Born charges with their ground state (4 atoms, 144 k-points, 405-point k-mesh for the density and further k-points of its own for the field's response): 74 s on 4 vCPUs (Intel Xeon).", "Together these used 9.5 vCPU-minutes."]}}